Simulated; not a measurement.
{"formula": "In5Sn2Bi", "space_group": "Pbam", "property": "Mössbauer parameters", "of": {"nucleus": "119Sn"}, "method": {"name": "r²SCAN", "program": "dft", "known_error": "In our tests its isomer shifts missed 27 measured ones by 0.12 mm/s on average, and its splittings were typically a quarter off, and too large for tin(II)."}, "notes": ["The parameters are for atoms at rest. Velocities are for the γ ray of 23.87 keV. The splitting has the sign of eQVzz, for the excited level's tabulated quadrupole moment Q of −132 mb (Stone, IAEA, INDC(NDS)-0833, 2021).", "The isomer shift is against CaSnO₃ or SnO₂, from the density at the nucleus by a straight line that is fitted to the measured shifts of 27 sites. How well it ranks similar crystals hasn't been tested.", "Spin–orbit coupling is left out, which can move the gradients at and beside In, Sn and Bi. In our tests it moved some heavy elements' by next to nothing, and Bi's in Bi₂Se₃ by over half.", "The remaining notes are on the crystal's structure and ground state.", "r²SCAN puts grey tin, the reference for Sn, about 0.1 eV per atom too far below white tin, the metal (against the real difference in Mehl et al., arXiv:2010.07168). So a metal's formation energy can be about 0.1 eV too high for each Sn atom, as our fit to measured intermetallics also finds, with a wide scatter. That changes its energy above the hull only where elemental Sn is a competing phase."], "caution": "The crystal's structure or ground state is in some doubt; see the notes after the results.", "structure": {"cell": {"a": 7.338, "b": 14.038, "c": 4.511}, "sites": [["In", "2a", 0, 0, 0], ["In", "4g", -0.2015, 0.2934, 0], ["In", "4h", 0.3883, 0.8594, 0.5], ["Sn", "4h", 0.4879, 0.6469, 0.5], ["Bi", "2c", 0, 0.5, 0]], "relaxed_in": "r²SCAN", "starting_structure": "a calculated one from the Alexandria database"}, "values": {"sites": {"Sn": {"isomer_shift_mm_per_s": 2.46, "quadrupole_splitting_mm_per_s": 0.51, "Vzz_1e21_V_per_m2": -5.77, "asymmetry": 0.6, "Vzz_axis": "towards a neighbouring In"}}}, "ground_state": {"method": "r²SCAN", "program": "dft", "energy_above_hull_meV_per_atom": 76, "magnetic_order": "none"}, "notes_on_the_results": {"notes": ["By Löwdin's projections, Sn's valence shell holds 1.44 s and 2.53 p electrons, of which the p orbital along the axis of Vzz holds 0.88 electrons, and the two across it 0.82 each on average. These counts move charge from anions to cations, so they compare only between sites with like neighbours, and to about 0.03 electron. In our tests an imbalance of under 0.2 electron followed the gradient poorly. In a few test crystals an s electron was worth about +3.6 mm/s of shift, and a p electron −0.4.", "The remaining notes are on the crystal's structure and ground state.", "The crystal's relaxation moved far from the starting structure."]}, "run_times": {"this_property": ["r²SCAN single point with electric field gradients, 2 runs (16 atoms): 23 s (210 k-points) and 33 s (448 k-points) on 16 vCPUs (Intel Xeon).", "r²SCAN single point (16 atoms, 210 k-points): 40 s on 16 vCPUs (Intel Xeon).", "Together these used 26 vCPU-minutes."]}}